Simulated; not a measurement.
{"formula": "Bi2(SO4)3", "space_group": "C2/c", "property": "infrared spectrum", "method": {"name": "r²SCAN, from the harmonic vibrations at Γ and the Born charges", "program": "dft", "known_error": "In our tests of r²SCAN on 200 measured infrared and Raman lines of 41 crystals, half of the frequencies were within 1.6% and nine in ten within 7%, soft ones worst, but no intensity was compared with a measurement."}, "notes": ["By symmetry, the optical modes are 25Ag + 26Bg, seen in Raman spectra alone; and 24Au + 24Bu, seen in infrared spectra alone.", "Only a few kinds of bond are examined in naming a mode's motion, so it may also stretch others.", "The lines are at their harmonic, transverse frequencies, and a negative one is imaginary. Stability away from Γ wasn't calculated. Intensities are areas, averaged over directions and for a mole of the formula as it's written. A relative one has the largest as 100, and is null where symmetry forbids the line. Brackets give the direction of the field that is absorbed. Only the main shares of the kinetic energy are given.", "The values leave out spin–orbit coupling.", "The remaining notes are on the crystal's structure and ground state.", "A crystal with this formula and space group has been made, but this one began from another, predicted structure, and needn't have the same arrangement of atoms.", "With spin–orbit coupling a gap in r²SCAN is usually too narrow, so it needn't be nearer the real one than the gap without."], "caution": "Some of these results are doubtful; see the notes after them.", "values": {"infrared_active_lines": 48, "strongest_line_cm-1": null, "as_calculated_for_the_unstable_structure": {"strongest_line_cm-1": 1071, "its_intensity_km_per_mol": 3220, "total_intensity_km_per_mol": 18031, "highest_polar_longitudinal_frequency_cm-1": 1225, "lines": [{"frequency_cm-1": -61, "symmetry": "Bg", "relative_intensity": null, "raman_active": true, "kinetic_energy": "O 96%", "motion": "turns SO₄ groups"}, {"frequency_cm-1": 30, "symmetry": "Bg", "relative_intensity": null, "raman_active": true, "kinetic_energy": "O 46%, Bi 44%"}, {"frequency_cm-1": 38, "symmetry": "Bu (⊥ b)", "relative_intensity": 0, "raman_active": false, "kinetic_energy": "O 85%", "motion": "turns SO₄ groups"}, {"frequency_cm-1": 40, "symmetry": "Au (∥ b)", "relative_intensity": 0, "raman_active": false, "kinetic_energy": "O 86%", "motion": "turns SO₄ groups"}, {"frequency_cm-1": 44, "symmetry": "Ag", "relative_intensity": null, "raman_active": true, "kinetic_energy": "O 66%, Bi 28%"}, {"frequency_cm-1": 52, "symmetry": "Au (∥ b)", "relative_intensity": 0, "raman_active": false, "kinetic_energy": "O 45%, Bi 39%, S 16%"}, {"frequency_cm-1": 53, "symmetry": "Ag", "relative_intensity": null, "raman_active": true, "kinetic_energy": "O 50%, Bi 40%"}, {"frequency_cm-1": 58, "symmetry": "Bu (⊥ b)", "relative_intensity": 0, "raman_active": false, "kinetic_energy": "O 47%, Bi 46%"}, {"frequency_cm-1": 59, "symmetry": "Bg", "relative_intensity": null, "raman_active": true, "kinetic_energy": "Bi 58%, O 33%"}, {"frequency_cm-1": 63, "symmetry": "Bg", "relative_intensity": null, "raman_active": true, "kinetic_energy": "Bi 48%, O 38%"}, {"frequency_cm-1": 66, "symmetry": "Ag", "relative_intensity": null, "raman_active": true, "kinetic_energy": "Bi 65%, O 29%"}, {"frequency_cm-1": 78, "symmetry": "Bu (⊥ b)", "relative_intensity": 0, "raman_active": false, "kinetic_energy": "O 80%, S 16%"}, {"frequency_cm-1": 79, "symmetry": "Ag", "relative_intensity": null, "raman_active": true, "kinetic_energy": "O 61%, Bi 21%, S 18%"}, {"frequency_cm-1": 83, "symmetry": "Ag", "relative_intensity": null, "raman_active": true, "kinetic_energy": "O 67%, S 25%", "motion": "shifts SO₄ groups"}, {"frequency_cm-1": 84, "symmetry": "Bg", "relative_intensity": null, "raman_active": true, "kinetic_energy": "O 64%, Bi 20%, S 17%", "motion": "shifts SO₄ groups"}, {"frequency_cm-1": 85, "symmetry": "Bu (⊥ b)", "relative_intensity": 0, "raman_active": false, "kinetic_energy": "O 85%", "motion": "turns SO₄ groups"}, {"frequency_cm-1": 87, "symmetry": "Au (∥ b)", "relative_intensity": 0, "raman_active": false, "kinetic_energy": "O 58%, Bi 39%"}, {"frequency_cm-1": 90, "symmetry": "Bg", "relative_intensity": null, "raman_active": true, "kinetic_energy": "Bi 53%, O 41%"}, {"frequency_cm-1": 95, "symmetry": "Bu (⊥ b)", "relative_intensity": 0, "raman_active": false, "kinetic_energy": "O 83%, S 16%"}, {"frequency_cm-1": 95, "symmetry": "Au (∥ b)", "relative_intensity": 0, "raman_active": false, "kinetic_energy": "O 67%, Bi 26%"}, {"frequency_cm-1": 103, "symmetry": "Au (∥ b)", "relative_intensity": 4, "raman_active": false, "kinetic_energy": "O 62%, Bi 25%"}, {"frequency_cm-1": 112, "symmetry": "Ag", "relative_intensity": null, "raman_active": true, "kinetic_energy": "Bi 81%, O 16%"}, {"frequency_cm-1": 114, "symmetry": "Bg", "relative_intensity": null, "raman_active": true, "kinetic_energy": "O 84%"}, {"frequency_cm-1": 116, "symmetry": "Ag", "relative_intensity": null, "raman_active": true, "kinetic_energy": "O 86%", "motion": "turns SO₄ groups"}, {"frequency_cm-1": 117, "symmetry": "Bu (⊥ b)", "relative_intensity": 3, "raman_active": false, "kinetic_energy": "O 55%, Bi 37%"}, {"frequency_cm-1": 117, "symmetry": "Au (∥ b)", "relative_intensity": 0, "raman_active": false, "kinetic_energy": "O 57%, Bi 38%"}, {"frequency_cm-1": 123, "symmetry": "Bg", "relative_intensity": null, "raman_active": true, "kinetic_energy": "O 79%"}, {"frequency_cm-1": 128, "symmetry": "Bg", "relative_intensity": null, "raman_active": true, "kinetic_energy": "O 74%"}, {"frequency_cm-1": 133, "symmetry": "Bu (⊥ b)", "relative_intensity": 11, "raman_active": false, "kinetic_energy": "O 64%, Bi 19%, S 17%", "motion": "shifts SO₄ groups"}, {"frequency_cm-1": 137, "symmetry": "Bu (⊥ b)", "relative_intensity": 14, "raman_active": false, "kinetic_energy": "O 63%, Bi 26%"}, {"frequency_cm-1": 151, "symmetry": "Ag", "relative_intensity": null, "raman_active": true, "kinetic_energy": "O 67%, Bi 27%"}, {"frequency_cm-1": 159, "symmetry": "Ag", "relative_intensity": null, "raman_active": true, "kinetic_energy": "O 76%"}, {"frequency_cm-1": 161, "symmetry": "Au (∥ b)", "relative_intensity": 20, "raman_active": false, "kinetic_energy": "O 63%, Bi 26%"}, {"frequency_cm-1": 174, "symmetry": "Bg", "relative_intensity": null, "raman_active": true, "kinetic_energy": "O 76%"}, {"frequency_cm-1": 179, "symmetry": "Bg", "relative_intensity": null, "raman_active": true, "kinetic_energy": "O 74%, Bi 16%"}, {"frequency_cm-1": 181, "symmetry": "Au (∥ b)", "relative_intensity": 1, "raman_active": false, "kinetic_energy": "O 68%, Bi 25%"}, {"frequency_cm-1": 183, "symmetry": "Bu (⊥ b)", "relative_intensity": 13, "raman_active": false, "kinetic_energy": "O 80%", "motion": "turns SO₄ groups"}, {"frequency_cm-1": 205, "symmetry": "Ag", "relative_intensity": null, "raman_active": true, "kinetic_energy": "O 79%, S 16%", "motion": "shifts SO₄ groups"}, {"frequency_cm-1": 205, "symmetry": "Bu (⊥ b)", "relative_intensity": 4, "raman_active": false, "kinetic_energy": "O 82%"}, {"frequency_cm-1": 210, "symmetry": "Au (∥ b)", "relative_intensity": 0, "raman_active": false, "kinetic_energy": "O 79%"}, {"frequency_cm-1": 213, "symmetry": "Bu (⊥ b)", "relative_intensity": 1, "raman_active": false, "kinetic_energy": "O 77%, S 18%", "motion": "shifts SO₄ groups"}, {"frequency_cm-1": 216, "symmetry": "Ag", "relative_intensity": null, "raman_active": true, "kinetic_energy": "O 87%", "motion": "turns SO₄ groups"}, {"frequency_cm-1": 222, "symmetry": "Bg", "relative_intensity": null, "raman_active": true, "kinetic_energy": "O 74%"}, {"frequency_cm-1": 248, "symmetry": "Bg", "relative_intensity": null, "raman_active": true, "kinetic_energy": "O 72%, S 24%", "motion": "shifts SO₄ groups"}, {"frequency_cm-1": 251, "symmetry": "Au (∥ b)", "relative_intensity": 0, "raman_active": false, "kinetic_energy": "O 71%, S 23%", "motion": "shifts SO₄ groups"}, {"frequency_cm-1": 398, "symmetry": "Au (∥ b)", "relative_intensity": 0, "raman_active": false, "kinetic_energy": "O 100%", "motion": "bends SO₄ groups"}, {"frequency_cm-1": 407, "symmetry": "Ag", "relative_intensity": null, "raman_active": true, "kinetic_energy": "O 100%", "motion": "bends SO₄ groups"}, {"frequency_cm-1": 418, "symmetry": "Bu (⊥ b)", "relative_intensity": 0, "raman_active": false, "kinetic_energy": "O 100%", "motion": "bends SO₄ groups"}, {"frequency_cm-1": 418, "symmetry": "Au (∥ b)", "relative_intensity": 0, "raman_active": false, "kinetic_energy": "O 99%", "motion": "bends SO₄ groups"}, {"frequency_cm-1": 419, "symmetry": "Bg", "relative_intensity": null, "raman_active": true, "kinetic_energy": "O 99%", "motion": "bends SO₄ groups"}, {"frequency_cm-1": 423, "symmetry": "Ag", "relative_intensity": null, "raman_active": true, "kinetic_energy": "O 100%", "motion": "bends SO₄ groups"}, {"frequency_cm-1": 434, "symmetry": "Au (∥ b)", "relative_intensity": 0, "raman_active": false, "kinetic_energy": "O 99%", "motion": "bends SO₄ groups"}, {"frequency_cm-1": 434, "symmetry": "Ag", "relative_intensity": null, "raman_active": true, "kinetic_energy": "O 99%", "motion": "bends SO₄ groups"}, {"frequency_cm-1": 436, "symmetry": "Au (∥ b)", "relative_intensity": 1, "raman_active": false, "kinetic_energy": "O 99%", "motion": "bends SO₄ groups"}, {"frequency_cm-1": 440, "symmetry": "Bg", "relative_intensity": null, "raman_active": true, "kinetic_energy": "O 98%", "motion": "bends SO₄ groups"}, {"frequency_cm-1": 443, "symmetry": "Bu (⊥ b)", "relative_intensity": 0, "raman_active": false, "kinetic_energy": "O 99%", "motion": "bends SO₄ groups"}, {"frequency_cm-1": 444, "symmetry": "Ag", "relative_intensity": null, "raman_active": true, "kinetic_energy": "O 98%", "motion": "bends SO₄ groups"}, {"frequency_cm-1": 577, "symmetry": "Ag", "relative_intensity": null, "raman_active": true, "kinetic_energy": "O 71%, S 29%", "motion": "bends SO₄ groups"}, {"frequency_cm-1": 578, "symmetry": "Bu (⊥ b)", "relative_intensity": 0, "raman_active": false, "kinetic_energy": "O 70%, S 29%", "motion": "bends SO₄ groups"}, {"frequency_cm-1": 578, "symmetry": "Au (∥ b)", "relative_intensity": 0, "raman_active": false, "kinetic_energy": "O 72%, S 28%", "motion": "bends SO₄ groups"}, {"frequency_cm-1": 587, "symmetry": "Bg", "relative_intensity": null, "raman_active": true, "kinetic_energy": "O 73%, S 27%", "motion": "bends SO₄ groups"}, {"frequency_cm-1": 588, "symmetry": "Bu (⊥ b)", "relative_intensity": 3, "raman_active": false, "kinetic_energy": "O 76%, S 24%", "motion": "bends SO₄ groups"}, {"frequency_cm-1": 591, "symmetry": "Bg", "relative_intensity": null, "raman_active": true, "kinetic_energy": "O 75%, S 25%", "motion": "bends SO₄ groups"}, {"frequency_cm-1": 593, "symmetry": "Bu (⊥ b)", "relative_intensity": 4, "raman_active": false, "kinetic_energy": "O 73%, S 27%", "motion": "bends SO₄ groups"}, {"frequency_cm-1": 595, "symmetry": "Au (∥ b)", "relative_intensity": 0, "raman_active": false, "kinetic_energy": "O 74%, S 26%", "motion": "bends SO₄ groups"}, {"frequency_cm-1": 598, "symmetry": "Ag", "relative_intensity": null, "raman_active": true, "kinetic_energy": "O 76%, S 24%", "motion": "bends SO₄ groups"}, {"frequency_cm-1": 602, "symmetry": "Au (∥ b)", "relative_intensity": 2, "raman_active": false, "kinetic_energy": "O 77%, S 23%", "motion": "bends SO₄ groups"}, {"frequency_cm-1": 603, "symmetry": "Bg", "relative_intensity": null, "raman_active": true, "kinetic_energy": "O 78%, S 22%", "motion": "bends SO₄ groups"}, {"frequency_cm-1": 603, "symmetry": "Ag", "relative_intensity": null, "raman_active": true, "kinetic_energy": "O 78%, S 22%", "motion": "bends SO₄ groups"}, {"frequency_cm-1": 616, "symmetry": "Bu (⊥ b)", "relative_intensity": 0, "raman_active": false, "kinetic_energy": "O 72%, S 27%", "motion": "bends SO₄ groups"}, {"frequency_cm-1": 618, "symmetry": "Ag", "relative_intensity": null, "raman_active": true, "kinetic_energy": "O 74%, S 25%", "motion": "bends SO₄ groups"}, {"frequency_cm-1": 619, "symmetry": "Bg", "relative_intensity": null, "raman_active": true, "kinetic_energy": "O 73%, S 26%", "motion": "bends SO₄ groups"}, {"frequency_cm-1": 620, "symmetry": "Au (∥ b)", "relative_intensity": 1, "raman_active": false, "kinetic_energy": "O 76%, S 23%", "motion": "bends SO₄ groups"}, {"frequency_cm-1": 628, "symmetry": "Bg", "relative_intensity": null, "raman_active": true, "kinetic_energy": "O 73%, S 27%", "motion": "bends SO₄ groups"}, {"frequency_cm-1": 630, "symmetry": "Bu (⊥ b)", "relative_intensity": 2, "raman_active": false, "kinetic_energy": "O 73%, S 26%", "motion": "bends SO₄ groups"}, {"frequency_cm-1": 998, "symmetry": "Bg", "relative_intensity": null, "raman_active": true, "kinetic_energy": "O 95%", "motion": "stretches S–O"}, {"frequency_cm-1": 999, "symmetry": "Bu (⊥ b)", "relative_intensity": 17, "raman_active": false, "kinetic_energy": "O 94%", "motion": "stretches S–O"}, {"frequency_cm-1": 1000, "symmetry": "Au (∥ b)", "relative_intensity": 17, "raman_active": false, "kinetic_energy": "O 93%", "motion": "stretches S–O"}, {"frequency_cm-1": 1003, "symmetry": "Ag", "relative_intensity": null, "raman_active": true, "kinetic_energy": "O 92%", "motion": "stretches S–O"}, {"frequency_cm-1": 1016, "symmetry": "Ag", "relative_intensity": null, "raman_active": true, "kinetic_energy": "O 63%, S 37%", "motion": "stretches S–O antisymmetrically"}, {"frequency_cm-1": 1023, "symmetry": "Au (∥ b)", "relative_intensity": 0, "raman_active": false, "kinetic_energy": "O 62%, S 38%", "motion": "stretches S–O antisymmetrically"}, {"frequency_cm-1": 1030, "symmetry": "Bg", "relative_intensity": null, "raman_active": true, "kinetic_energy": "O 59%, S 41%", "motion": "stretches S–O antisymmetrically"}, {"frequency_cm-1": 1032, "symmetry": "Au (∥ b)", "relative_intensity": 24, "raman_active": false, "kinetic_energy": "O 89%", "motion": "stretches S–O"}, {"frequency_cm-1": 1034, "symmetry": "Bu (⊥ b)", "relative_intensity": 72, "raman_active": false, "kinetic_energy": "O 55%, S 45%", "motion": "stretches S–O antisymmetrically"}, {"frequency_cm-1": 1035, "symmetry": "Ag", "relative_intensity": null, "raman_active": true, "kinetic_energy": "O 86%", "motion": "stretches S–O"}, {"frequency_cm-1": 1056, "symmetry": "Bu (⊥ b)", "relative_intensity": 84, "raman_active": false, "kinetic_energy": "O 55%, S 45%", "motion": "stretches S–O antisymmetrically"}, {"frequency_cm-1": 1064, "symmetry": "Bg", "relative_intensity": null, "raman_active": true, "kinetic_energy": "O 56%, S 43%", "motion": "stretches S–O antisymmetrically"}, {"frequency_cm-1": 1070, "symmetry": "Bu (⊥ b)", "relative_intensity": 68, "raman_active": false, "kinetic_energy": "O 61%, S 39%", "motion": "stretches S–O antisymmetrically"}, {"frequency_cm-1": 1071, "symmetry": "Au (∥ b)", "relative_intensity": 100, "raman_active": false, "kinetic_energy": "O 66%, S 34%", "motion": "stretches S–O antisymmetrically"}, {"frequency_cm-1": 1081, "symmetry": "Ag", "relative_intensity": null, "raman_active": true, "kinetic_energy": "O 62%, S 38%", "motion": "stretches S–O antisymmetrically"}, {"frequency_cm-1": 1086, "symmetry": "Ag", "relative_intensity": null, "raman_active": true, "kinetic_energy": "O 61%, S 39%", "motion": "stretches S–O antisymmetrically"}, {"frequency_cm-1": 1099, "symmetry": "Bg", "relative_intensity": null, "raman_active": true, "kinetic_energy": "O 56%, S 44%", "motion": "stretches S–O antisymmetrically"}, {"frequency_cm-1": 1114, "symmetry": "Bu (⊥ b)", "relative_intensity": 65, "raman_active": false, "kinetic_energy": "O 56%, S 44%", "motion": "stretches S–O antisymmetrically"}, {"frequency_cm-1": 1121, "symmetry": "Bg", "relative_intensity": null, "raman_active": true, "kinetic_energy": "O 56%, S 44%", "motion": "stretches S–O antisymmetrically"}, {"frequency_cm-1": 1128, "symmetry": "Au (∥ b)", "relative_intensity": 21, "raman_active": false, "kinetic_energy": "O 55%, S 45%", "motion": "stretches S–O antisymmetrically"}, {"frequency_cm-1": 1136, "symmetry": "Ag", "relative_intensity": null, "raman_active": true, "kinetic_energy": "O 54%, S 46%", "motion": "stretches S–O antisymmetrically"}, {"frequency_cm-1": 1202, "symmetry": "Bu (⊥ b)", "relative_intensity": 0, "raman_active": false, "kinetic_energy": "O 59%, S 41%", "motion": "stretches S–O antisymmetrically"}, {"frequency_cm-1": 1211, "symmetry": "Au (∥ b)", "relative_intensity": 0, "raman_active": false, "kinetic_energy": "O 59%, S 41%", "motion": "stretches S–O antisymmetrically"}, {"frequency_cm-1": 1221, "symmetry": "Bg", "relative_intensity": null, "raman_active": true, "kinetic_energy": "O 58%, S 42%", "motion": "stretches S–O antisymmetrically"}]}}, "structure": {"cell": {"a": 15.948, "b": 9.319, "c": 9.717, "beta": 125.91}, "sites": [["Bi", "8f", 0.1099, 0.2507, 0.068], ["S", "4e", 0, 0.0256, 0.25], ["S", "8f", 0.1327, 0.398, 0.7518], ["O", "8f", 0.0538, 0.1154, 0.2004], ["O", "8f", 0.0591, 0.2809, 0.6425], ["O", "8f", 0.0796, 0.0635, 0.8957], ["O", "8f", 0.0833, 0.4614, 0.1845], ["O", "8f", 0.16, 0.3805, 0.9258], ["O", "8f", 0.2261, 0.3844, 0.7567]], "relaxed_in": "r²SCAN", "starting_structure": "a calculated one from the Alexandria database"}, "ground_state": {"method": "r²SCAN", "program": "dft", "energy_above_hull_meV_per_atom": 32, "magnetic_order": "none"}, "notes_on_the_results": {"notes": ["The second strongest line, at 1056 cm⁻¹, is 84% as strong as the strongest, so a small error could make them change places. No line or strength counts as a value, since the structure is unstable.", "The Born charges, as means over directions and each element's atoms, are 4.73 for Bi, 4.34 for S and −1.87 for O. A line's dipole needn't follow from the mean Born charges, since their principal values run from −4.38 to −0.73 for O.", "An imaginary frequency means that in r²SCAN the crystal would distort along that vibration. Moving the atoms along the vibration at 61i cm⁻¹ would lower the space group to P-1.", "The remaining notes are on the crystal's structure and ground state.", "The crystal lies 32 meV per atom above another structure of this formula, one from the Materials Project in space group C2/c too but with its atoms arranged differently.", "Without spin–orbit coupling, a wide gap in r²SCAN of an oxide of Bi is typically within about 10% of the measured edge of absorption."]}, "run_times": {"this_property": ["r²SCAN DFPT Γ-point phonons, permittivity and Born charges with their ground state (34 atoms, 16 k-points, further k-points of its own for the field's response): 1.7 min on 16 vCPUs (AMD EPYC)."]}}